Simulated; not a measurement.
{"formula": "Rb2AuBr5", "space_group": "I4mm", "property": "orbital make-up of the electronic states", "method": {"name": "r²SCAN+rVV10, with Löwdin's projections of the states", "program": "our DFT code", "known_error": "In our tests on 61 crystals, our DFT code and VASP agreed within 0.05 eV on a centre and 1 point on a share nine times in ten, but another choice of orbitals often changes a share by 10 to 60% of itself, and typically moves a centre by 0.1 eV, or by 0.3 for an early metal's d and 0.7 for a metal's p."}, "notes": ["Our DFT code projects the states on free atoms' orbitals, made orthogonal by Löwdin's method, and our own script averages over energy, so counts and shares are approximate.", "A shell's centre is the mean energy of the middle 80% of its filled states, over all its element's atoms, and its marks are the means around their 10% and 90% points. Its count includes its share of the bonds, so a formally empty shell has one too.", "Energies are from the valence-band top, and states are counted down to −12 eV, or −17 for Rb 4p and Br 4p. A shell may have gaps between its marks, so its centre is a mean and needn't be a level. Weight in a distant band can pull a mark far out, and the centre too.", "The shares of the highest filled and the lowest empty state are means over any states that are degenerate with them. Those within 0.3 eV can differ, since a flatter band nearby can outweigh that state.", "The rest of the states lies in shells that aren't named, such as most elements' outer s, or in no orbital, as between the atoms. Most metals' empty p shells aren't projected on, so their neighbours' counts and shares take in part of that weight.", "These states are calculated without spin–orbit coupling, which would split Au 5d, Br 4p and Rb 4p."], "caution": "The crystal's structure or ground state is in some doubt; see the notes after the results.", "values": {"filled_shells": {"Rb 4p": {"electrons_per_atom": 6.0, "centre_eV": -10.02, "lower_mark_eV": -10.1, "upper_mark_eV": -10.0}, "Au 5d": {"electrons_per_atom": 9.3, "centre_eV": -3.9, "lower_mark_eV": -5.5, "upper_mark_eV": -1.5}, "Br 4p": {"electrons_per_atom": 5.4, "centre_eV": -2.02, "lower_mark_eV": -4.4, "upper_mark_eV": -0.5}}, "shares_within_0.3_eV_of_the_valence_band_top_percent": {"Br 4p": 92, "Au 5d": 5, "the rest": 3}, "shares_within_0.3_eV_of_the_conduction_band_bottom_percent": {"Br 4p": 73, "Au 5d": 24, "the rest": 3}, "shares_of_the_highest_filled_state_percent": {"Br 4p": 98, "the rest": 2}, "shares_of_the_lowest_empty_state_percent": {"Br 4p": 71, "Au 5d": 25, "the rest": 4}}, "structure": {"cell": {"a": 7.78, "c": 9.056}, "sites": [["Rb", "4b", 0, 0.5, 0], ["Au", "2a", 0, 0, 0.2343], ["Br", "2a", 0, 0, 0.894], ["Br", "8c", 0.2255, 0.2255, 0.2539]], "relaxed_in": "r²SCAN+rVV10", "starting_structure": "a calculated one from the Alexandria database"}, "ground_state": {"method": "r²SCAN+rVV10", "program": "our DFT code", "energy_above_hull_meV_per_atom": 28, "magnetic_order": "none"}, "notes_on_the_results": {"notes": ["The highest energy at which Rb 4p holds most of the states is −9.93 eV, and the next band begins 4.35 eV above that.", "The remaining notes are on the crystal's structure and ground state.", "In our tests on compounds of Rh, Ir, Pd, Pt or Au with oxygen or a halogen, so narrow a gap in r²SCAN+rVV10 was typically 45 to 65% narrower than HSE06's, which may itself be too wide."]}, "run_times": {"this_property": ["Our DFT code, r²SCAN+rVV10 single point with density of states (8 atoms, 5×5×5 k-mesh, 10×10×10 k-mesh for the density of states): 30 s on 16 vCPUs (Intel Xeon)."]}}